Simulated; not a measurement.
{"formula": "Cs2CrVS4", "space_group": "Fddd", "property": "refractive index and optical absorption", "method": {"name": "r²SCAN+rVV10 by independent particles, moved to HSE06's gap, without excitons, local fields, phonons or spin–orbit coupling", "program": "dft", "known_error": "We have no test on magnets, and in our tests on 54 other crystals with direct gaps over 1.2 eV, it missed the refractive index measured below the gap by 3% on average."}, "notes": ["HSE06 can open a false gap in a magnetic chalcogenide, pnictide or intermetallic compound of V, Cr, Fe, Co or Ni that is really a metal, or make a real gap far too wide: in one of our tests three times the measured one.", "The onsets share the error of HSE06's gap. In our tests on 44 magnetic insulators of 3d metals, HSE06 missed the measured gap, mostly an edge of absorption, by 0.7 eV on average, and was usually too wide.", "Coordinates of k are in the reciprocal axes of the conventional cell.", "The remaining notes are on the crystal's structure and ground state.", "r²SCAN+rVV10 can choose the wrong magnetic order, or give one to a crystal that really has none."], "caution": "Some of these results are doubtful; see the notes after them.", "structure": {"origin_choice": 2, "cell": {"a": 5.682, "b": 13.78, "c": 24.211}, "sites": [["Cs", "16g", 0.125, 0.125, 0.3008], ["Cr", "8a", 0.125, 0.125, 0.125], ["V", "8b", 0.125, 0.125, 0.625], ["S", "32h", 0.1429, 0.2825, 0.426]], "relaxed_in": "r²SCAN+rVV10", "starting_structure": "a calculated one from the Alexandria database"}, "values": {"refractive_index_at_long_wavelengths": 2.36, "electronic_permittivity": 5.63, "refractive_index_at_589_nm": 2.59, "refractive_index_at_589_nm_by_polarisation": {"along a": 3.59, "along b": 2.11, "along c": 2.08}, "birefringence_at_long_wavelengths": 0.604, "birefringence_at_589_nm": 1.518, "abbe_number": null, "onset_of_direct_absorption_at_1_per_μm_eV": 1.28, "onset_above_band_gap_eV": 0.15, "onset_of_direct_absorption_at_10_per_μm_eV": 2.05, "direct_absorption_at_589_nm_per_μm": 14, "efficiency_of_an_ideal_solar_cell_0.5_μm_thick_by_direct_absorption_percent": 27.4}, "ground_state": {"method": "r²SCAN+rVV10", "program": "dft", "energy_above_hull_meV_per_atom": 75, "magnetic_order": "ferromagnetic", "kind_of_order_is_decided_in_this_method": false}, "notes_on_the_results": {"notes": ["Every transition is moved up by 0.98 eV, which makes the least direct gap 1.26 eV, as in HSE06. The band gap in HSE06 is 1.12 eV, and without phonons nothing is absorbed between the two.", "The transition across r²SCAN+rVV10's least direct gap, at a point near k = (0.5, 0.02, 0.03), is weak: its Kane energy 2|p|²/m is 0.03 eV, as a mean over polarisations (0.00 along a, 0.08 along b and 0.00 along c). The first transition at that point whose mean Kane energy is 1 eV or more lies 2.38 eV higher.", "Some polarisation reaches 1 per μm at 1.26 eV, and at 1.35 eV all of them do, a spread of 0.09 eV. By axis, it is first reached at 1.33 eV along a, 1.26 eV along b and 1.35 eV along c.", "Up to 8 eV, the mean ε₂, smoothed by 0.1 eV, has 6 peaks, of which the lowest in energy and the most prominent are 5.0 at 2.5 eV, 3.5 at 3.2 eV, 5.8 at 6.0 eV and 3.5 at 7.0 eV.", "Light of 589 nm lies above the direct gap, so the index there is the real part of a complex one, which we haven't tested and which can change fast with the wavelength. The mean index doesn't rise from 656 nm to 486, where it is 2.72 and 2.43, so it has no Abbe number.", "The mean indices, the absorption, its onsets and the efficiency are from n and k averaged over the three principal polarisations, whose permittivities are the eigenvalues of the complex tensor. The electronic permittivity is the mean of those eigenvalues in the static limit, and so needn't be the mean index squared. At 589 nm the three polarisations have indices of 2.08, 2.11 and 3.59, and coefficients 4πk/λ of 6.0, 5.7 and 29 per μm. Where the polarisations differ much, a real film or powder can be far from their mean, depending on its grains' size and orientation.", "Sunlight (AM1.5G) offers 43.7 mA/cm² above the band gap of 1.12 eV, of which a film 500 nm thick on a mirror, with no reflection at its front, absorbs 36.1 by direct transitions. With only the radiative loss of a perfect absorber with that gap, a film's efficiency would be 27.4%. That is as uncertain as the absorption near the edge.", "The shift exceeds the gap that it corrects, so the strength of the absorption near the edge is uncertain. Where that absorption is strong, the index is uncertain too, even at long wavelengths. In a magnet one shift for all transitions is crude, and those within an ion's own shell, which colour many such crystals, are missing.", "The remaining notes are on the crystal's structure and ground state.", "The magnetic order is undecided, since the lowest states are too close to rank with confidence.", "The gap depends on the order: in r²SCAN+rVV10 and on the same k-points, another state, with opposed spins and no net moment, has a gap that is 0.07 eV wider.", "Calculated moments can open a gap as narrow as this crystal's in one that is really a metal, as r²SCAN's do in TaSe₂, though a real gap may also be wider."]}, "run_times": {"this_property": ["HSE06 single point with band energies (16 atoms, 24 k-points, bands at 3 k-points, spin-polarised): 1.8 min on 16 vCPUs (Intel Xeon).", "r²SCAN+rVV10 single point with independent-particle optics (16 atoms, 160 k-points, 80-point k-mesh for the optics, 178 bands, k·p interpolation between the k-points, spin-polarised): 91 s on 16 vCPUs (Intel Xeon).", "r²SCAN+rVV10 single point with independent-particle optics (16 atoms, 160 k-points, 1 k-point for the optics, 41 empty bands, spin-polarised): 99 s on 16 vCPUs (Intel Xeon).", "Together these used 79 vCPU-minutes."]}}